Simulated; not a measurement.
{"formula": "Ti3Ta2Nb7", "space_group": "Immm", "property": "electric field gradients and quadrupole couplings", "method": {"name": "r²SCAN", "program": "dft", "known_error": "In our tests on 74 crystals, 83 quadrupole couplings of various elements lay typically 10% from the measured ones, and within 25% four times in five, though small ones can be far off."}, "notes": ["Spin–orbit coupling is left out, which can move the gradients at and beside Ta. In our tests it moved some heavy elements' by next to nothing, and Bi's in Bi₂Se₃ by over half."], "caution": "Some of these results are doubtful; see the notes after them.", "values": {"sites": null}, "structure": {"cell": {"a": 3.291, "b": 4.698, "c": 27.587}, "sites": [["Ti", "2a", 0, 0, 0], ["Ti", "4i", 0, 0, 0.3338], ["Ta", "4i", 0, 0, 0.167], ["Nb", "2c", 0.5, 0.5, 0], ["Nb", "4j", 0.5, 0, 0.0851], ["Nb", "4j", 0.5, 0, 0.2488], ["Nb", "4j", 0.5, 0, 0.4186]], "relaxed_in": "r²SCAN", "starting_structure": "a calculated one from the Alexandria database"}, "ground_state": {"method": "r²SCAN", "program": "dft", "energy_above_hull_meV_per_atom": 43, "magnetic_order": "none"}, "notes_on_the_results": {"notes": ["The gradients are for atoms at rest. Vzz is the tensor's principal value of largest size, in 10²¹ V/m², and η its asymmetry. C_Q is the size of eQVzz/h, for ⁹³Nb, which has spin 9/2 and Q = −320 mb (Stone, IAEA, INDC(NDS)-0833, 2021). A site's number counts its element's sites in the structure's order. None is given as a value, since a gradient at Nb didn't settle.", "The gradient at Nb1 didn't settle, since its Vzz of about −0.97 changes by 0.27 on a coarser mesh of k-points.", "At Nb2, Vzz = +1.87 along c and η = 0.47, so ⁹³Nb has C_Q = 14.4 MHz and its highest NQR line at 2.36 MHz. A coarser mesh of k-points changes it by 5%.", "At Nb3, Vzz = +2.06 along c and η = 0.86, so ⁹³Nb has C_Q = 15.9 MHz and its highest NQR line at 2.49 MHz.", "At Nb4, Vzz = +2.48 along c and η = 0.71, so ⁹³Nb has C_Q = 19.2 MHz and its highest NQR line at 3.06 MHz.", "By Löwdin's projections, Nb2's d orbitals hold 4.46 electrons, and dxy + dx²−y² − (dxz + dyz)/2 − dz² is −0.04, with z along the axis of Vzz; Nb3's d orbitals hold 4.46 electrons, and dxy + dx²−y² − (dxz + dyz)/2 − dz² is −0.04, with z along the axis of Vzz; Nb4's d orbitals hold 4.44 electrons, and dxy + dx²−y² − (dxz + dyz)/2 − dz² is −0.02, with z along the axis of Vzz. These counts move charge from anions to cations, so they compare only between sites with like neighbours, and to about 0.03 electron. A positive imbalance makes Vzz more positive, but uneven p orbitals, which aren't counted, often outweigh it.", "Vzz at other sites: Ti1 +0.66, Ti2 −0.81, Ta +3.97.", "At another element's site that isn't called unsure, a coarser mesh of k-points may change the gradient by up to a quarter, or by 0.04 × 10²¹ V/m² where it is small."]}, "run_times": {"this_property": ["r²SCAN single point with electric field gradients, 2 runs (12 atoms): 12 s (480 k-points) and 27 s (960 k-points) on 16 vCPUs (AMD EPYC).", "r²SCAN single point (12 atoms, 480 k-points): 17 s on 16 vCPUs (AMD EPYC).", "Together these used 15 vCPU-minutes."]}}